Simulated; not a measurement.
{"formula": "Nb2O5", "space_group": "C2/m", "property": "point defect", "of": {"defect": "Cl on O's site", "site": ["O", "4i", 0.1487, 0, 0.512]}, "method": {"name": "HSE06 supercell at one k-point, with the atoms relaxed from where r²SCAN left them after a search in PBEsol, and corrected for its size, with r²SCAN's changes of energy in a larger supercell of 140 atoms", "program": "VASP 6.6.1, with our DFT code for the band gap and the permittivities, and pydefect 0.10.1 for the correction", "known_error": "Twenty donors' levels were 0.13 eV from measured ones on average, but the eight deeper than 0.1 eV were 0.3 off and the worst 1.2; those tests had no larger supercell and no relaxation in the hybrid."}, "notes": ["Only the nearest neighbours are listed, so longer bonds may be left out. An element's sites are numbered in the order in which the structure lists them.", "In such a compound of Nb, HSE06's gap may be too wide as well as too narrow, and the levels' depths err with it.", "The remaining notes are on the crystal's structure and ground state.", "The gap in r²SCAN is typically 20 to 30% too narrow, by our tests."], "caution": "Some of these results are doubtful; see the notes after them.", "structure": {"cell": {"a": 12.895, "b": 3.824, "c": 3.983, "beta": 90.7}, "sites": [["Nb", "4i", 0.1463, 0, 0.0664], ["O", "2a", 0, 0, 0], ["O", "4i", 0.1487, 0, 0.512], ["O", "4i", 0.3152, 0, 0.996]], "relaxed_in": "r²SCAN", "starting_structure": "a calculated one from the Materials Project"}, "values": {"host_band_gap_eV": 3.81, "stable_charges": [1, 0], "further_charges_may_be_stable": true, "transition_levels": [{"charges": "+1/0", "above_valence_band_eV": 3.56, "below_conduction_band_eV": 0.25}], "capture_of_a_carrier": {"charge_before": 0, "captures": "hole", "zero_phonon_line_eV": 3.56, "relaxation_energy_eV": 0.44, "mean_phonon_energy_meV": 91, "huang_rhys_factor": 4.8, "classical_barrier_to_nonradiative_capture_eV": 5.6, "emission_peak_if_radiative_eV": 3.13, "emission_width_at_300_K_eV": 0.48}}, "ground_state": {"method": "r²SCAN", "program": "our DFT code", "energy_above_hull_meV_per_atom": 8, "magnetic_order": "none"}, "notes_on_the_results": {"notes": ["Charges from +1 to −1 were calculated, in a supercell of 63 atoms whose images lie 9.5 Å apart. There, at one mean-value k-point, away from Γ, VASP relaxed 26 defect structures with PBEsol, and then, with r²SCAN, the best at each charge that the defect held. A relaxation stops, often at its first step in the second functional, once it is predicted to gain under 4 meV more in the first or 8 meV in the second, and that gain is counted. One that runs out of steps may have up to 50 meV left. The size correction (after Kumagai and Oba) uses a static permittivity of 12 to 27 by axis. Each of three sites of O had its own search through the charges. The numbers here are for the site O2, on which the defect costs least in r²SCAN, to within 0.05 eV, at a charge of 0.", "VASP then relaxed the perfect cell and two of the defect's structures in HSE06, on the same lattice. The perfect cell's atoms moved by up to 0.03 Å, which gained 0.10 eV, and the defect's structures were given the same moves beforehand. The valence-band top is the perfect cell's highest level, moved by r²SCAN's step from its k-point to the true top. The gap of 3.81 eV is HSE06's by our DFT code on r²SCAN's structure, plus the 0.09 eV by which relaxing widened it at the cell's k-point.", "With r²SCAN, VASP also relaxed the states that are stable or nearly so in a larger supercell, of 140 atoms whose images lie 12.9 Å apart, and corrected them likewise. That changed their energies by −0.05 eV at +1 and +0.15 eV at 0. HSE06 wasn't run in that cell, and its energies at those charges are given the same changes. A still larger cell might move a level by up to as much again, either way.", "As the Fermi level rises through the gap, the defect's charge goes from +1 to 0. (+1/0) lies 3.56 eV above the valence-band top and 0.25 eV below the conduction-band bottom. No negative state was found to be stable in the gap (but no starting structure put a second electron into the first one's distortion).", "Counting from the valence-band top, the study from r²SCAN's energies, in HSE06's gap of 3.72 eV on r²SCAN's structure, has (+1/0) at 3.45 eV. That study's energy at a charge of 0 isn't plain r²SCAN's, whose self-interaction tends to spread a carrier. The trapped electron's energy is taken from its orbital, as calculated in the same structure without that carrier. Not all of that study's levels are settled.", "At a charge of +1, it has 2 Nb at 2.42 to 2.50 Å and 4 O at 2.70 to 2.77 Å, where O had 2 Nb at 1.76 to 2.22 Å and 4 O at 2.75 to 2.81 Å, and lies 1.1 Å off the site. At a charge of 0, with one unpaired electron and 59% of the atoms' spin on two Nb, it has 2 Nb at 2.41 to 2.50 Å and 4 O at 2.72 to 2.78 Å, where O had 2 Nb at 1.76 to 2.22 Å and 4 O at 2.75 to 2.81 Å, and lies 1.0 Å off the site.", "The defect's own relaxation in HSE06 gained 0.05 eV at +1 and 0.06 eV at 0.", "At a charge of 0 the defect can capture a hole from the valence-band top, which frees 3.56 eV. The atoms then move, by 1.0 amu^½ Å in mass-weighted distance, and give 0.44 eV to phonons, so the emission peaks at 3.13 eV. Of that relaxation, 0.25 eV is the correction for the cell's size, mostly for the ions' polarisation beyond it. The motion and its forces are only those within the cell. By the forces that set off that motion, the phonons' mean energy is 91 meV, and so the Huang–Rhys factor is 4.8. That makes the band 0.47 eV wide at half its height in the cold, and 0.48 eV at 300 K. The two states' parabolas cross 5.6 eV up, which is the classical barrier to capture without light. Any error in HSE06's gap passes into these energies. Stiff modes rule the phonons' mean energy, so the Huang–Rhys factor is a lower bound. In our one test, HSE06 put the emission of C in GaN 0.6 eV too low.", "At a charge of −1 the extra electrons spread widely from each of the search's usual starting structures that settled in PBEsol, whose conduction band lies too low. So four distorted starting structures were relaxed again at a k-point where that band lies 0.15 eV higher. None gave a settled structure with those electrons localised in the gap. A DX centre isn't ruled out.", "The levels on the other sites are only for information, and are from r²SCAN's energies in the first supercell, counted from HSE06's valence-band top. On O1 it costs 0.63 eV more in mid-gap, and has (+1/0) at 3.20 eV. On O3 it costs 1.15 eV more in mid-gap, and has (+1/0) at 3.05 eV; (0/−1) unsettled at 3.33 eV.", "The remaining notes are on the crystal's structure and ground state.", "The crystal lies 8 meV per atom above another structure of this formula, a measured one (COD 1528678) in space group C2/c."]}, "run_times": {"this_property": ["Our DFT code, r²SCAN single point (7 atoms, 100 k-points): 2 s on 4 vCPUs (AMD EPYC 9R45).", "Our DFT code, HSE06 single point with band energies (7 atoms, 100 k-points, bands at 3 k-points): 19 s on 16 vCPUs (AMD EPYC).", "Our DFT code, r²SCAN single point with band energies (7 atoms, 192 k-points, bands at 4 k-points): 5 s on 4 vCPUs (Intel Xeon Platinum 8488C).", "Our DFT code, r²SCAN DFPT Γ-point phonons, permittivity and Born charges with their ground state (7 atoms, 100 k-points, further k-points of its own for the field's response): 43 s on 4 vCPUs (Intel Xeon 6975P-C).", "pydefect, finite-size charge corrections, 44 runs: 2 to 3 s each on 4 vCPUs, summing to 95 s.", "Its runs, timed or not, include those on the perfect crystal, and the semilocal search for the defect's structures."]}}